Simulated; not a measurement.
{"formula": "KCeIn2Br6", "space_group": "R3", "property": "orbital make-up of the electronic states", "method": {"name": "r²SCAN+U (U = 1 eV on Ce), with Löwdin's projections of the states", "program": "dft", "known_error": "We haven't tested it with a U on an f shell, and without a U another choice of orbitals often changes a share by 10 to 60% of itself, and typically moves a centre by 0.1 eV, or by 0.3 for an early metal's d and 0.7 for a metal's p."}, "notes": ["The DFT code projects the states on free atoms' orbitals, made orthogonal by Löwdin's method, and our own script averages over energy, so counts and shares are approximate.", "A shell's centre is the mean energy of the middle 80% of its filled states, over all its element's atoms, and its marks are the means around their 10% and 90% points. Its count includes its share of the bonds, so a formally empty shell has one too.", "Energies are from the valence-band top, and states are counted down to −12 eV, or −17 for K 3p, Ce 5d, In 5s, In 5p and Br 4p. A shell may have gaps between its marks, so its centre is a mean and needn't be a level. Weight in a distant band can pull a mark far out, and the centre too.", "The U lowers the filled states of the shell that it acts on and raises the empty ones, so these figures depend on its size.", "The shares of the highest filled and the lowest empty state are means over any states that are degenerate with them. Those within 0.3 eV can differ, since a flatter band nearby can outweigh that state.", "The rest of the states lies in shells that aren't named, such as most elements' outer s, or in no orbital, as between the atoms. Most metals' empty p shells aren't projected on, so their neighbours' counts and shares take in part of that weight.", "The d shell of Ce is wide enough to take in part of the neighbours' states, so its weight in the filled states can be too high.", "These states are calculated without spin–orbit coupling, which would split Br 4p, Ce 4f and In 5p.", "The remaining notes are on the crystal's structure and ground state.", "In our tests on UO₂, CeO₂ and CeF₃, the gap in r²SCAN+U was about 1 to 3 eV too narrow (against the measured gaps in Chen and Kaltsoyannis, J. Phys. Chem. C 126, 11426, 2022; Lukens et al., Chemical Science, 2023; and Itoh et al., Journal of Luminescence, 2009).", "r²SCAN+U can choose the wrong magnetic order, or give one to a crystal that really has none."], "caution": "The crystal's structure or ground state is in some doubt; see the notes after the results.", "structure": {"cell": {"a": 8.241, "c": 20.259}, "sites": [["K", "3a", 0, 0, 0], ["Ce", "3a", 0, 0, 0.4897], ["In", "3a", 0, 0, 0.2809], ["In", "3a", 0, 0, 0.789], ["Br", "9b", 0.0011, 0.3975, 0.2283], ["Br", "9b", 0.0671, 0.6786, 0.0622]], "relaxed_in": "r²SCAN+U (U = 1 eV on Ce)", "starting_structure": "a calculated one from the Alexandria database"}, "values": {"filled_shells": {"K 3p": {"electrons_per_atom": 6.0, "centre_eV": -13.1, "lower_mark_eV": -13.3, "upper_mark_eV": -13.1}, "Ce 5d": {"electrons_per_atom": 1.6, "centre_eV": null, "lower_mark_eV": null, "upper_mark_eV": -1.8}, "Ce 4f": {"electrons_per_atom": 1.2, "centre_eV": -0.12, "lower_mark_eV": -1.7, "upper_mark_eV": 0.0}, "In 5s": {"electrons_per_atom": 1.9, "centre_eV": -2.38, "lower_mark_eV": -4.3, "upper_mark_eV": -0.4}, "In 5p": {"electrons_per_atom": 0.8, "centre_eV": null, "lower_mark_eV": null, "upper_mark_eV": -1.6}, "Br 4p": {"electrons_per_atom": 5.4, "centre_eV": -2.3, "lower_mark_eV": -3.3, "upper_mark_eV": -1.5}}, "shares_within_0.3_eV_of_the_valence_band_top_percent": {"Ce 4f": 93, "Br 4p": 3, "In 5s": 3}, "shares_within_0.3_eV_of_the_conduction_band_bottom_percent": {"Ce 4f": 96, "Br 4p": 3, "the rest": 1}, "shares_of_the_highest_filled_state_percent": {"Ce 4f": 98, "Br 4p": 1, "In 5s": 1}, "shares_of_the_lowest_empty_state_percent": {"Ce 4f": 96, "Br 4p": 3, "the rest": 1}, "other_spins_edge_below_the_valence_band_top_eV": 0.24, "other_spins_edge_above_the_conduction_band_bottom_eV": 0.85, "top_and_bottom_have_opposite_spins": false}, "ground_state": {"method": "r²SCAN+U", "program": "dft", "energy_above_hull_meV_per_atom": 43, "magnetic_order": "ferromagnetic", "kind_of_order_is_decided_in_this_method": false}, "notes_on_the_results": {"notes": ["Part of Ce 5d lies far down, among the s bands, which pull its lower mark down to −13.7 eV, and can pull its centre too, which comes out at −3.85 eV, so neither is given as a value.", "Part of In 5p lies far down, among the s bands, which pull its lower mark down to −14.4 eV, and can pull its centre too, which comes out at −3.86 eV, so neither is given as a value.", "The highest energy at which K 3p holds most of the states is −13.05 eV, and the next band begins 8.55 eV above that.", "The remaining notes are on the crystal's structure and ground state.", "The magnetic order is undecided, since the lowest states are too close to rank with confidence. The spins lie 8.2 Å or more apart and hardly couple, so they would be paramagnetic at all but the lowest temperatures.", "The electrons with a U may settle in several states, and this is the lowest that a search found in this cell."]}, "run_times": {"this_property": ["r²SCAN+U single point with density of states (10 atoms, 4×4×4 k-mesh, 9×9×9 k-mesh for the density of states, spin-polarised): 2.4 min on 16 vCPUs (Intel Xeon)."]}}